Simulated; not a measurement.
{"formula": "Zr6ON", "space_group": "P-31c", "property": "orbital make-up of the electronic states", "method": {"name": "r²SCAN, with Löwdin's projections of the states", "program": "our DFT code", "known_error": "In our tests on 61 crystals, our DFT code and VASP agreed within 0.05 eV on a centre and 1 point on a share nine times in ten, but another choice of orbitals often changes a share by 10 to 60% of itself, and typically moves a centre by 0.1 eV, or by 0.3 for an early metal's d and 0.7 for a metal's p."}, "notes": ["Our DFT code projects the states on free atoms' orbitals, made orthogonal by Löwdin's method, and our own script averages over energy, so counts and shares are approximate.", "A shell's centre is the mean energy of the middle 80% of its filled states, over all its element's atoms, and its marks are the means around their 10% and 90% points. Its count includes its share of the bonds, so a formally empty shell has one too.", "What a shell has below the lowest energy that is counted, as in the 2s bands of N, O and F, is left out, so its count can be short.", "Energies are from the Fermi level, and states are counted down to −12 eV. A shell may have gaps between its marks, so its centre is a mean and needn't be a level. Weight in a distant band can pull a mark far out, and the centre too.", "Densities of states are of both spins, and are converged to about 5%, except beside narrow peaks and in dips. Those at the Fermi level are averaged over about 0.1 eV, so beside a steep edge they take in its tail.", "The rest of the states lies in shells that aren't named, such as most elements' outer s, or in no orbital, as between the atoms. Most metals' empty p shells aren't projected on, so their neighbours' counts and shares take in part of that weight."], "values": {"filled_shells": {"Zr 4d": {"electrons_per_atom": 2.9, "centre_eV": -1.65, "lower_mark_eV": -5.2, "upper_mark_eV": -0.4}, "O 2p": {"electrons_per_atom": 4.8, "centre_eV": -6.92, "lower_mark_eV": -7.1, "upper_mark_eV": -5.3}, "N 2p": {"electrons_per_atom": 4.1, "centre_eV": -4.9, "lower_mark_eV": -5.3, "upper_mark_eV": -3.3}}, "states_at_the_fermi_level_per_eV_per_atom": 0.66, "mean_states_per_eV_per_atom_in_ranges_from_the_fermi_level": {"−1.5 to 0 eV": 0.92, "−0.3 to 0 eV": 0.56, "0 to 0.3 eV": 0.6, "0 to 1.5 eV": 0.71}, "shares_at_the_fermi_level_percent": {"Zr 4d": 90, "N 2p": 1, "O 2p": 1, "the rest": 8}, "states_at_the_fermi_level_per_eV_per_atom_of_its_element": {"Zr 4d": 0.79, "O 2p": 0.041, "N 2p": 0.077}}, "structure": {"cell": {"a": 5.66, "c": 10.459}, "sites": [["Zr", "12i", 0.0108, 0.3311, 0.1232], ["O", "2c", "1/3", "2/3", 0.25], ["N", "2b", 0, 0, 0]], "relaxed_in": "r²SCAN", "starting_structure": "a calculated one from the Alexandria database"}, "ground_state": {"method": "r²SCAN", "program": "our DFT code", "energy_above_hull_meV_per_atom": 0, "magnetic_order": "none"}, "notes_on_the_results": {"notes": ["Within 1.5 eV of the Fermi level the density of states, per eV and atom and averaged over about 0.1 eV, is highest (1.17) at −0.70 eV. It stays above half of that from −2.28 to −0.38 eV, which reaches beyond those 1.5 eV. Within 1.5 eV of the Fermi level it is lowest (0.48) at −0.25 eV."]}, "run_times": {"this_property": ["Our DFT code, r²SCAN single point with density of states (16 atoms, 196 k-points, 1,372-point k-mesh for the density of states): 27 s on 16 vCPUs (AMD EPYC)."]}}